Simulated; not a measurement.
{"film": "amorphous In–Ga–Zn oxide (In:Ga:Zn = 2:3:1)", "defect": "one added H", "method": "Plane-wave PAW DFT in VASP 6.6.1, with the potentials In_d, Ga_d_GW, Zn, O and H, at 450 eV, in a periodic amorphous cell of about 72 metal atoms, made self-consistent at the one k-point (¼, ¼, ¼). Each run begins with a rough one in PBEsol, which in a charged cell gives a BRMIX warning, as it starts from neutral atoms. Every run is a single point at a structure that r²SCAN relaxed in our DFT code, in a cell that a learned potential had quenched. A defect's structure is a minimum from a search about one site. It needn't be the lowest there, nor its charge the stable one. The cell has one defect for about 100 O, and a uniform background cancels any charge. Its O are matched to the perfect film's by the least movement, which also names any vacant site, and a distance from the defect is from the nearest of that site and its H. r²SCAN and LAK are meta-GGAs, and HSE06 is a screened hybrid. A quadrupole coupling, as NMR sees it, is C_Q = eQV_zz/h, where V_zz is the largest principal value in size of the electric field gradient at the nucleus, with the atoms at rest and no spin. η is that tensor's asymmetry, from 0 to 1, and near 1 the sign of C_Q means little. Q is 2.85783 for ²H, −25.58 for ¹⁷O, 772 for ¹¹⁵In, 107 for ⁷¹Ga and 122 for ⁶⁷Zn, in mb (Pyykkö, Mol. Phys. 116, 1328, 2018), the last good to 8%. The cores are frozen, so their polarisation is left out. The atoms described are any H, any hydroxyl's O, the nearest metal to any H on metal and, where electrons are trapped, the nearby metal or pair of metals whose spheres gain most s electrons in r²SCAN. Beside an H, those must also match the metals that hold the electrons in our DFT code. If that leaves no O or no metal, the most changed one is added, which is that within 4 Å whose 1s level the defect moves most, up or down. In, Ga and Zn count as bonded to O within 2.65, 2.35 and 2.5 Å, and to H within 2.45, 2.2 and 2.25, and H to O within 1.3.", "film's_making": "The film is modelled by 8 cubic, periodic and stoichiometric cells of 174 atoms, with no surface and no hydrogen of their own. A learned potential cooled each from a melt, at 10 K/ps from 1,900 to 700 K, at no pressure. r²SCAN relaxed the cells to zero pressure, though a cube keeps a shear stress of about 1 GPa, and aged them: it put a vacancy (neutral, and +2) or a proton at each O, or a hydride beside each metal atom, relaxed, undid that and relaxed again, and kept any form that was over 0.04 eV lower with no O–O or metal–metal bond. A wider search can still find lower ones. A sputtered or ALD film isn't made so, and its structure may differ.", "known_errors": "Against PySCF's r²SCAN with all electrons in 11 small molecules, the gradients at In, Ga and Zn were on average 10 to 12% too small with the usual potentials, and 2 to 4% with semicore ones, which free the next s and p shells. With either they were about 4% too small at O, and 3% too large at H. In four cells of amorphous InGaZnO₄, semicore potentials raised In's by 10%, Ga's by 9% and Zn's by 4%. No value here is corrected for that. In five defects' cells with the usual potentials, a cutoff of 600 eV or four k-points moved an element's in r²SCAN by under 1% on average. No larger cell was tried, and no second code has repeated a film.", "lab_check": "Against seven measured couplings of Zn, Ga and O in crystalline oxides and hydroxides, r²SCAN's median miss was 20%, which misses our bar of 15%, LAK's 20% and HSE06's 18%. r²SCAN's were 20 to 26% too small at three Ga, 43% at the one Zn, and up to 17% too large at three O. With semicore potentials, which we tried afterwards, its median miss was 18%. We found none at In or H, or in a film.", "series": "Quadrupole couplings: added H atoms in amorphous In–Ga–Zn oxide (In:Ga:Zn = 2:3:1)", "cell": {"name": "cell 7, site 124", "atoms_with_no_defect": "In24 Ga36 Zn12 O102", "side_Å": 12.98, "film's_density_g/cm³": 5.81}, "charge": "+1", "hydrogen_is": "a hydroxyl", "atoms_within_4_Å_of_the_defect_or_described_below,_by_their_numbers_in_this_cell,_xyz_in_Å": "H 174: 0.00 0.00 0.00; O 92: 0.72 -0.53 -0.39; O 106: -1.63 0.47 1.21; Ga 53: 0.84 -1.98 0.81; Zn 63: -0.04 0.62 2.44; In 4: 0.92 0.42 -2.38; O 115: -0.84 2.18 -1.23; O 169: 0.46 -1.20 2.36; Ga 30: -2.81 -0.78 0.47; O 116: -0.89 -0.50 -2.81; O 83: 1.33 1.91 2.05; In 1: -2.01 2.46 0.49; Zn 65: -2.05 1.01 -2.29; O 121: -0.18 -3.47 0.60; O 110: -3.39 0.41 -0.91; O 89: 2.00 2.23 -1.90; O 164: -2.84 -2.15 -1.06; In 20: -1.34 -2.51 -2.54; O 86: 2.58 -2.59 1.09; O 132: 3.88 -0.37 -0.69", "nuclei": [{"nucleus": "²H of atom 174", "is": "a hydroxyl's H", "neighbours_(and_how_many_O_each_metal_has)": "nearest O at 0.978 and 2.08 Å; its O has Ga at 1.88 Å (4 O), In at 2.22 Å (5 O)", "C_Q_MHz": {"r²SCAN": 0.259, "LAK": 0.259, "HSE06": 0.26}, "η": {"r²SCAN": 0.11, "LAK": 0.11, "HSE06": 0.1}}, {"nucleus": "¹⁷O of atom 92", "is": "a hydroxyl's O", "neighbours_(and_how_many_O_each_metal_has)": "Ga at 1.88 Å (4 O), In at 2.22 Å (5 O); H at 0.978 Å", "from_the_defect_Å": 0.98, "in_the_perfect_film": "Ga at 1.84 Å (4 O), Ga at 2.06 Å (5 O), In at 2.08 Å (4 O)", "moved_from_there_Å": 1.05, "in_the_perfect_film_in_r²SCAN": {"C_Q_MHz": 5.23, "η": 0.42}, "C_Q_MHz": {"r²SCAN": 7.67, "LAK": 7.44, "HSE06": 7.85}, "η": {"r²SCAN": 0.59, "LAK": 0.69, "HSE06": 0.55}}, {"nucleus": "⁷¹Ga of atom 53", "is": "the most changed metal within 4 Å", "neighbours": "O at 1.77, 1.83, 1.86 and 1.88 Å; nearest metal Ga at 3.03 Å", "from_the_defect_Å": 2.3, "in_the_perfect_film": "O at 1.77, 1.83, 1.84 and 1.87 Å; nearest metal Ga at 2.76 Å", "moved_from_there_Å": 0.12, "in_the_perfect_film_in_r²SCAN": {"C_Q_MHz": 20.6, "η": 0.4}, "C_Q_MHz": {"r²SCAN": -12.2, "LAK": -12.4, "HSE06": -12.8}, "η": {"r²SCAN": 0.28, "LAK": 0.3, "HSE06": 0.3}}], "other_atoms_within_4_Å": {"columns": "the atom (and its neighbours), its distance from the defect in Å, C_Q in MHz in the perfect film in r²SCAN, the same here in r²SCAN, LAK and HSE06, and η here in r²SCAN", "rows": ["O 106 (InGaZn) 2.08 -4.42 -4.32 -4.12 -4.48 0.73", "Zn 63 (4 O) 2.52 24.3 16.8 17.1 17.0 0.88", "In 4 (5 O, was 4 O) 2.59 -170 -215 -214 -227 0.80", "O 115 (InGaZn) 2.64 -3.96 3.97 3.69 4.14 0.94", "O 169 (GaZn2) 2.69 4.21 3.96 3.62 4.19 0.83", "Ga 30 (5 O) 2.96 29.7 31.4 31.7 32.5 0.38", "O 116 (In2Zn) 2.99 5.32 4.55 4.20 4.78 0.70", "O 83 (Ga2Zn) 3.11 4.85 4.67 4.28 4.93 0.42", "In 1 (5 O) 3.22 -130 -128 -128 -134 0.91", "Zn 65 (4 O) 3.23 -11.4 -7.0 -7.1 -7.1 0.98", "O 121 (InGa2) 3.52 4.56 5.06 4.74 5.28 0.26", "O 110 (In2GaZn) 3.54 -2.27 -2.34 -2.28 -2.37 0.82", "O 89 (InGa2Zn) 3.55 3.53 3.77 3.56 3.87 0.38", "O 164 (In3Ga) 3.71 -1.85 1.93 1.81 -1.96 0.92", "In 20 (5 O) 3.81 320 299 297 314 0.63", "O 86 (InGa2) 3.81 4.58 5.47 5.17 5.65 0.28", "O 132 (Ga3) 3.96 4.89 5.23 4.85 5.42 0.12"]}, "run_times": ["r²SCAN ground state, with core levels and field gradients, in VASP, 2 runs (174 to 175 atoms): 535 to 748 s each on 16 vCPUs (AMD EPYC, Intel Xeon).", "LAK ground state, with core levels and field gradients, in VASP (175 atoms): 772 s on 16 vCPUs (Intel Xeon).", "HSE06 ground state, with core levels and field gradients, in VASP (175 atoms): 3,613 s on 16 vCPUs (AMD EPYC)."]}